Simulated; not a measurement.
{"material": "amorphous Al₈₅Si₁₅ oxynitride with 50% N", "nominal_atomic_percent": {"Al": 37.61, "N": 27.88, "O": 27.88, "Si": 6.64}, "how_its_cells_were_made": "The learned potential PET-MAD-S 1.6 cooled 6 melts of about 103 atoms (starting temperature 3500 to 3700 K) at 76 to 81 K/ps, with its pressure corrected to DFT's, to 45% of their starting temperature, and then to 300 K in a few ps. VASP, in r²SCAN+rVV10 without spin, then relaxed each glass's atoms and volume at 0 K. Springs kept the hot anions from pairing. So fast a quench leaves more disorder than a real glass has, and the composition may really crystallise or unmix.", "cell": "Number 3 of 6. One cell's values scatter about the glass's.", "atoms_in_the_cell": {"Al": 37, "N": 27, "O": 27, "Si": 6}, "structure": {"method": "A learned potential's quench, last relaxed in r²SCAN+rVV10 by our DFT code.", "cubic_cell_side_angstrom": 10.154, "positions_angstrom": {"Al": [[6.99, 1.21, 8.27], [1.68, 4.55, 9.62], [8.48, 7.88, 8.48], [4.08, 10.15, 3.74], [0.11, 6.48, 3.89], [4.8, 2.02, 0.89], [9.35, 2.6, 8.39], [7.1, 3.4, 0.3], [2.6, 5.15, 2.37], [6.14, 5.79, 8.03], [8.27, 5.42, 2.59], [1.83, 9.51, 2.31], [2.17, 2.49, 2.19], [4.53, 9.63, 9.38], [5.18, 4.41, 2.11], [2.95, 9.21, 6.87], [8.85, 5.46, 9.5], [9.24, 0.91, 0.32], [6.63, 3.36, 6.51], [5.99, 6.89, 3.55], [0.31, 10.03, 7.79], [1.89, 1.52, 5.27], [9.91, 1.49, 3.16], [6.71, 2.04, 3.57], [8.82, 1.18, 5.73], [2.23, 1.7, 9.15], [4.3, 7.82, 1.73], [10.09, 9.19, 4.94], [8.11, 6.69, 6.01], [0.86, 7.05, 6.88], [4.55, 3.57, 8.33], [1.84, 8.17, 9.65], [9.33, 8.27, 1.27], [6.57, 9.61, 1.74], [4.18, 3.65, 4.71], [9.12, 3.78, 5.22], [5.04, 1.23, 6.15]], "N": [[3.7, 8.17, 0.0], [7.04, 7.62, 4.77], [10.1, 4.07, 9.31], [9.9, 7.41, 5.4], [4.01, 5.9, 1.41], [3.44, 0.45, 5.5], [3.27, 8.52, 3.13], [6.16, 2.78, 1.95], [6.02, 7.91, 2.04], [6.22, 9.92, 6.16], [1.42, 4.27, 1.34], [7.97, 2.0, 9.64], [5.47, 2.1, 7.69], [0.46, 0.51, 6.02], [0.08, 2.03, 1.47], [1.43, 8.54, 7.89], [5.67, 2.66, 5.01], [0.94, 8.74, 0.93], [0.44, 1.26, 8.95], [6.05, 0.16, 3.5], [3.62, 3.74, 3.0], [6.96, 7.34, 7.52], [8.34, 9.8, 1.3], [8.53, 4.46, 1.11], [2.6, 3.48, 8.36], [8.55, 2.24, 4.2], [8.12, 2.23, 7.0]], "O": [[4.41, 8.44, 7.53], [5.21, 3.47, 10.01], [7.85, 4.83, 5.97], [7.27, 4.84, 9.0], [2.12, 6.26, 9.55], [0.47, 9.89, 3.4], [9.24, 6.97, 2.54], [9.47, 4.92, 3.89], [1.83, 5.59, 6.75], [2.45, 7.93, 5.63], [2.8, 3.21, 5.75], [8.77, 7.19, 10.07], [1.24, 2.29, 3.81], [3.02, 2.11, 0.55], [9.43, 6.5, 7.77], [3.23, 0.37, 8.51], [4.63, 5.78, 8.89], [4.39, 6.36, 4.33], [2.93, 0.8, 2.61], [0.34, 3.45, 6.41], [6.23, 9.67, 8.72], [1.87, 6.27, 3.61], [6.54, 5.3, 2.98], [8.81, 9.49, 7.98], [8.44, 9.82, 4.86], [5.2, 0.31, 0.71], [5.37, 4.58, 6.97]], "Si": [[5.99, 8.75, 7.34], [3.06, 7.29, 4.29], [1.83, 4.0, 6.85], [10.01, 3.63, 0.93], [3.73, 6.47, 9.98], [6.88, 9.3, 4.72]]}}, "density": {"method": "The volume that VASP's r²SCAN+rVV10 gave after the learned potential's quench.", "known_error": "It was 4% from the measured density (root mean square) in 45 oxide glasses and dense films.", "g_per_cm3": 3.14}, "thermal_conductivity": {"method": "Calculated by the harmonic theory of Allen and Feldman, in r²SCAN+rVV10 without spin, by our plane-wave PAW DFT code. That relaxed the cell's atoms again at its volume, to 0.003 eV/Å, and found its force constants by perturbation theory, at 500 eV and Γ. They were interpolated to 4×4×4 wavevectors, with the long-ranged forces of the Born charges. A mode's diffusivity sums its couplings to the others by the heat flux, and we gave that sum's delta function a Gaussian's standard deviation of 1.7 meV, which is four spacings of the lower half of the modes. The modes have Bose–Einstein statistics, and the structure is frozen at every temperature. Anharmonicity, the long free paths of sound waves, any electrons' heat and a film's interfaces are left out.", "known_error": "It usually reads low, and it failed its check on films. For about 55 bulk oxide glasses at room temperature, it gave a median 0.8 of the measured value, and 0.65 to 1.1 for eight in ten. About a quarter of those were measured as diffusivities, which we multiplied by our own heat capacities. For 19 oxide and nitride films the median was 0.8 too, but that range was 0.5 to 1.6, and it predicted the changes between one laboratory's films no better than assuming none. In–Zn and In–Ga–Zn oxides read 0.45 to 0.75, and no oxide of Hf or Zr could be checked. Other temperatures are nearly unchecked, and the cold values can be much lower still, as Si₃N₄'s was at 100 K.", "cautions": ["Some of these results are doubtful; see the notes after them."], "at_300_k_w_per_m_k": 1.52, "along_x_y_and_z_at_300_k_w_per_m_k": [1.61, 1.52, 1.42], "by_temperature_w_per_m_k": {"100 K": 0.577, "150 K": 0.922, "200 K": 1.18, "250 K": 1.38, "300 K": 1.52, "400 K": 1.7, "500 K": 1.8, "600 K": 1.86}, "notes_on_the_results": {"cautions": ["In this cell, halving or doubling the Gaussian changes the value at 100 K by 11%."]}}, "dielectric_response": {"method": "Perturbation theory in r²SCAN+rVV10 by our DFT code, on a shifted 2×2×2 mesh, with the ions' part from the harmonic modes at Γ. One soft mode can dominate that part in a cell.", "known_error": "These weren't themselves checked against measurements. In 356 oxide cells both constants were a median 2% above those of a method in VASP, whose static constant erred by about 25% against measured oxides. That one was 1.6 to 1.8 times too high for five of nine films with much La or Zr, and only 0.4 to 0.6 of the four highest measured constants, those of Nb₂O₅, SrTa₂O₆, LaLuO₃ and a bismuth borate.", "electronic_dielectric_constant": 3.59, "static_dielectric_constant": 11.4, "mean_born_charges_e": {"Al": 2.71, "N": -2.34, "O": -2.05, "Si": 3.07}}, "run_times": ["r²SCAN+rVV10 relaxation, perturbation theory with a field and Allen–Feldman sums in our DFT code (97 atoms): 291 s on 16 vCPUs (AMD EPYC)."]}